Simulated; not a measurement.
{"formula": "Ta2NiSe5", "space_group": "Cmcm", "property": "optical response and colour of a metal", "method": {"name": "r²SCAN+rVV10", "program": "dft", "known_error": "In our tests on 21 metals, its reflectance near 633 nm missed the measured one by 4 percentage points in the median, but by 19 to 28 in copper, TiN and AuAl₂, and in an earlier test by 38 in VN."}, "notes": ["The spectrum is that of independent particles, without local fields or spin–orbit coupling. The free electrons' damping isn't calculated, but taken as 0.1 eV. The transitions between bands are smeared by 0.1 eV, and their lifetimes, which would smooth peaks and dips, are left out.", "A reflectance is a flat surface's at normal incidence, and the colour is that of its mirror reflection in daylight. They and ε are means over polarisations. The film is free-standing and has that mean ε, and the sunlight is AM1.5G. The sphere is far smaller than the wavelength, and a value for a range is a mean over photon energy.", "Local fields would change ε most for light polarised perpendicular to its layers."], "caution": "Some of these results are doubtful; see the notes after them.", "structure": {"cell": {"a": 3.497, "b": 12.941, "c": 15.649}, "sites": [["Ni", "4c", 0, 0.2035, 0.25], ["Ta", "8f", 0, 0.2777, 0.611], ["Se", "4c", 0, 0.8265, 0.25], ["Se", "8f", 0, 0.0834, 0.1393], ["Se", "8f", 0, 0.3532, 0.0487]], "relaxed_in": "r²SCAN+rVV10", "starting_structure": "a calculated one from the Materials Project"}, "values": {"unscreened_plasma_energy_of_free_electrons_eV": null, "polarisation_of_plasmon_and_onset": "none, as they are those of the mean ε", "lowest_plasmon_eV": null, "interband_onset_eV": null, "reflectance_percent": {"450 nm": 34, "550 nm": 38, "633 nm": 38, "650 nm": 38}, "permittivity_at_633_nm": {"ε1": 7.9, "ε2": 14}, "interband_ε2": {"0.5 eV": 8.9, "0.75 eV": 8.1, "1 eV": 7.5, "1.25 eV": 6.6, "1.5 eV": 8.6, "2 eV": 13, "3 eV": 9.4, "5 eV": 9.4}, "colour_CIELAB": {"L*": 68, "a*": 0, "b*": 4, "C*": 4}, "sunlight_absorbed_by_an_opaque_piece_percent": 62, "daylight_through_a_10_nm_film_percent": 38, "width_of_hyperbolic_range_eV": 0.25, "absorption_of_a_small_sphere_in_water_um2_per_um3": {"400 to 700 nm": 13, "700 to 1350 nm": 4.3}, "mean_interband_ε2_from_800_to_2500_nm": 7.6}, "ground_state": {"method": "r²SCAN+rVV10", "program": "dft", "energy_above_hull_meV_per_atom": 0, "magnetic_order": "none"}, "notes_on_the_results": {"notes": ["In this method it is a semimetal, whose few free carriers depend on how the Fermi level is smeared. Their plasma energy comes out about 1.1 eV (1.9 along a, 0.3 along b and 0.6 along c), which is too rough to count as a value, and the plasmon gets none either.", "Up to 8 eV, the mean ε₂ of the transitions between bands has local peaks of 14 at 1.9 eV and 9.4 at 5.1 eV. It is already over 1 at 0.3 eV, the lowest energy that is looked at, so no onset is given.", "At 633 nm, by axis, ε is 6.3 + 8.0i along a, 8.1 + 3.8i along b and 9.2 + 30i along c. Depending on the polarisation, it reflects 32% along a, 26% along b and 56% along c, a contrast of 30 points.", "Between 0.5 and 5 eV, a small sphere of it in water absorbs with its most prominent peak at 3.15 eV, where its cross-section for each volume is 26 μm² per μm³ and ε is 0.38 + 8.3i for the polarisation that absorbs most. By 5 eV that cross-section has risen further, to 34. The sphere's plasmon needs ε₁ near −3.5 and a small ε₂.", "From 0.3 eV, the lowest energy that is looked at, to 0.55 eV the crystal is hyperbolic: ε₁ is negative for one polarisation and positive for another, and in both larger in size than ε₂. The loss matters least at 0.44 eV, where ε is −39 + 29i along a, 11 + 2.0i along b and 15 + 8.2i along c. Its upper end is set by the negative ε₁, and just beyond it ε is −16 + 16i along a.", "The remaining notes are on the crystal's structure and ground state.", "The ground state's bands, in r²SCAN+rVV10, touch or overlap only slightly, and that functional can close a real gap."]}, "run_times": {"this_property": ["r²SCAN+rVV10 single point with independent-particle optics (16 atoms, 240 k-points, 130 empty bands): 57 min on 16 vCPUs (AMD EPYC)."]}}